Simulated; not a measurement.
{"formula": "SmRuGe", "space_group": "Pnma", "property": "Mössbauer parameters", "of": {"nucleus": "99Ru"}, "method": {"name": "r²SCAN", "program": "our DFT code", "known_error": "In our tests its isomer shifts missed 11 measured ones by 0.06 mm/s on average, of a range of 1.9."}, "notes": ["The parameters are for atoms at rest. Velocities are for the γ ray of 89.4 keV. The coupling is eQVzz, for the excited level's tabulated quadrupole moment Q of +231 mb (Stone, IAEA, INDC(NDS)-0833, 2021).", "The isomer shift is against Ru metal, from the density at the nucleus by a straight line that is fitted to the measured shifts of 11 sites. Four of those are complex ions, which we calculated in salts of our own choice. We haven't compared this nucleus's calculated couplings with measured ones. Any hyperfine field from the 4f moments of Sm is left out.", "The remaining notes are on the crystal's structure and ground state.", "A real form can lie above another if it is made at high pressure or temperature. DFT can also misrank two forms, as r²SCAN puts rutile above anatase, and hcp Co above bcc.", "Sm is calculated as trivalent, with its 4f electrons held in the core, so their moment and levels are left out. Its PAW file is pslibrary's, regenerated with an added f projector that was set by agreement with VASP."], "caution": "The crystal's structure or ground state is in some doubt; see the notes after the results.", "values": {"sites": {"Ru": {"isomer_shift_mm_per_s": -0.39, "quadrupole_coupling_mm_per_s": 0.62, "Vzz_1e21_V_per_m2": 7.95, "asymmetry": 0.19, "Vzz_axis": "towards a neighbouring Ge"}}}, "structure": {"cell": {"a": 7.182, "b": 4.514, "c": 7.128}, "sites": [["Sm", "4c", 0.0229, 0.25, 0.1883], ["Ru", "4c", 0.3497, 0.25, 0.9337], ["Ge", "4c", 0.196, 0.25, 0.6071]], "relaxed_in": "r²SCAN", "starting_structure": "a measured one from the Crystallography Open Database"}, "ground_state": {"method": "r²SCAN", "program": "our DFT code", "energy_above_hull_meV_per_atom": 57, "magnetic_order_without_4f_moments": "none"}, "notes_on_the_results": {"notes": ["By Löwdin's projections, Ru's d orbitals hold 7.49 electrons, and dxy + dx²−y² − (dxz + dyz)/2 − dz² is +0.11, with z along the axis of Vzz. These counts move charge from anions to cations, so they compare only between sites with like neighbours, and to about 0.03 electron. A positive imbalance makes Vzz more positive, but uneven p orbitals, which aren't counted, often outweigh it.", "The remaining notes are on the crystal's structure and ground state.", "The crystal lies 57 meV per atom above another structure of this formula, one from Alexandria in space group I4/mmm."]}, "run_times": {"this_property": ["Our DFT code, r²SCAN single point with electric field gradients, 2 runs (12 atoms): 12 s (400 k-points) and 20 s (840 k-points) on 16 vCPUs (AMD EPYC).", "Our DFT code, r²SCAN single point (12 atoms, 400 k-points): 20 s on 16 vCPUs (AMD EPYC).", "Together these used 14 vCPU-minutes."]}}